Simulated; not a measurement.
{"formula": "Cu2InSn2", "space_group": "C2/c", "property": "Mössbauer parameters", "of": {"nucleus": "119Sn"}, "method": {"name": "r²SCAN", "program": "dft", "known_error": "In our tests its isomer shifts missed 27 measured ones by 0.12 mm/s on average, and its splittings were typically a quarter off, and too large for tin(II)."}, "notes": ["The parameters are for atoms at rest. Velocities are for the γ ray of 23.87 keV. The splitting has the sign of eQVzz, for the excited level's tabulated quadrupole moment Q of −132 mb (Stone, IAEA, INDC(NDS)-0833, 2021).", "The isomer shift is against CaSnO₃ or SnO₂, from the density at the nucleus by a straight line that is fitted to the measured shifts of 27 sites. How well it ranks similar crystals hasn't been tested.", "Spin–orbit coupling is left out, which can move the gradients at and beside In and Sn. In our tests it moved some heavy elements' by next to nothing, and Bi's in Bi₂Se₃ by over half.", "The remaining notes are on the crystal's structure and ground state.", "r²SCAN puts grey tin, the reference for Sn, about 0.1 eV per atom too far below white tin, the metal (against the real difference in Mehl et al., arXiv:2010.07168). So a metal's formation energy can be about 0.1 eV too high for each Sn atom, as our fit to measured intermetallics also finds, with a wide scatter. That changes its energy above the hull only where elemental Sn is a competing phase."], "structure": {"cell": {"a": 11.489, "b": 6.748, "c": 6.631, "beta": 125.44}, "sites": [["Cu", "8f", 0.078, 0.2444, 0.48], ["In", "4e", 0, 0.6024, 0.25], ["Sn", "8f", 0.178, 0.0818, 0.2368]], "relaxed_in": "r²SCAN", "starting_structure": "a calculated one from the Alexandria database"}, "values": {"sites": {"Sn": {"isomer_shift_mm_per_s": 2.3, "quadrupole_splitting_mm_per_s": -1.5, "Vzz_1e21_V_per_m2": 17.9, "asymmetry": 0.27, "Vzz_axis": "at 81° to its shortest bond (to Cu)"}}}, "ground_state": {"method": "r²SCAN", "program": "dft", "energy_above_hull_meV_per_atom": 100, "magnetic_order": "none"}, "notes_on_the_results": {"notes": ["By Löwdin's projections, Sn's valence shell holds 1.61 s and 2.67 p electrons, of which the p orbital along the axis of Vzz holds 0.75 electrons, and the two across it 0.96 each on average. These counts move charge from anions to cations, so they compare only between sites with like neighbours, and to about 0.03 electron. In our tests such counts followed large changes of a gradient, but not always those of about 10%. In a few test crystals an s electron was worth about +3.6 mm/s of shift, and a p electron −0.4."]}, "run_times": {"this_property": ["r²SCAN single point with electric field gradients, 2 runs (10 atoms): 25 s (945 k-points) and 41 s (2,000 k-points) on 16 vCPUs (AMD EPYC).", "r²SCAN single point (10 atoms, 432 k-points): 21 s on 16 vCPUs (Intel Xeon).", "Together these used 23 vCPU-minutes."]}}